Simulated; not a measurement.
{"title": "A matched pair for the selective deposition of Mo: Mo(CO)₆, with benzotriazole as the inhibitor, on Mo(110) and on SiO₂", "precursor": "Mo(CO)₆ [hexacarbonylmolybdenum]", "inhibitor": "benzotriazole", "co-reactant": "H₂ [hydrogen]", "series": ["Selective deposition: Mo(CO)₆ [hexacarbonylmolybdenum], after each inhibitor, on two surfaces. The first is bare Mo(110), and the second is amorphous SiO₂ with 4.1 OH per nm²"], "method": "Plane-wave PAW DFT, on periodic slabs. Learned potentials quenched any glass and proposed the poses and paths, and r²SCAN+rVV10 refined the lowest, so it gives the structures, bond lengths and charges. The other functionals' energies are single points on those structures, with hybrids only where the slab has a gap. A lower pose or path may exist, and only a few sorts of first reaction were searched. On a layer those were up to three sorts at what is left of the surface, and one attack on the inhibitor.", "known_errors": "Such calculations failed our test of whether they predict a measured selectivity. A kinetic rule, which we fixed beforehand, turned their energies into a call of growth on one surface, on the other, or with no selectivity. It was right for 22 of 50 published cases (44%), where always saying “no selectivity” is right for 25. Of the 25 selective cases it got 6 and had 3 backwards, and it called 9 of the other 25 selective. Where all the functionals agreed it was right for 19 of 38. On 24 further cases it got 11, as does that same guess. This tests the slabs, the energies and that rule together, and says nothing of any one energy's accuracy. The simpler comparisons of rates that are given here weren't tested themselves, and neither they nor the methods' agreement should be read as a forecast of whether or where a film grows. Each surface is one small, ideal patch, which is taken to stay as it is. A rate is that of the most reactive site that was found, however scarce, so a face with few such sites can seem as reactive as one with many. Steps, grain boundaries, dirt, later reactions, the precursor's decomposition in the gas and the growth of nuclei are left out, so a ratio of first steps' rates isn't a film's selectivity. This method's transition states missed our check against measurements: r²SCAN+rVV10 put 18 of 19, mostly of small molecules on silicon and metals, lower against the gas than experiments do, and was off by 0.38 eV on average (76% of their mean size, or 3.7 decades in a rate at 250 °C), and rev-vdW-DF2 by 0.30 eV (59%). A second check judged r²SCAN+rVV10's mean errors by pass marks that we fixed beforehand. Its measurements are mostly of small molecules, and its desorptions mostly of weakly bound ones, near 200 K. The 55 free-energy barriers to desorption from metals were 22% off, mostly too high, which passes, but is no better than guessing one value for all (rev-vdW-DF2 was 30% off, mostly too low, and misses). Without Au and Ag r²SCAN+rVV10's error is 32%, which would miss. The 31 on bare oxides and graphite were 18% off, which passes (rev-vdW-DF2 was 29% off, and misses). The 20 prefactors of desorption were 1.5 decades off, mostly too high, which only just passes, but is no better than guessing one value for all. The 16 free-energy barriers to a first reaction on metals were 26% off, mostly too low, which misses (rev-vdW-DF2 was 26% off, mostly too low, and misses). The 14 free-energy barriers to a layer's decomposition on metals were 51% off, mostly too high, which misses, and is no better than guessing one value for all (rev-vdW-DF2 was 50% off, and misses). The worst was four times too high, in a perfect layer that left its fragments no free site, and 3 more layers gave no value. The 10 chances that a precursor reacts at a collision were 4.2 decades off, too high in 8, which misses, and is no better than guessing one value for all (rev-vdW-DF2 was 4.0 decades off, too high in 8, and misses). About half of those references are our estimates from the dose that saturates a face, whereas the calculation is for its best site. The 12 chances that H₂ or CH₄ reacts at a collision with a metal were 1.6 decades off, too high in 12, which passes (rev-vdW-DF2 was 1.0 decades off, too high in 10, and passes). The 43 full layers' densities were 27% off, which misses. On metals the outcome was right for 42 of 43 molecules that react on heating, and 18 of 27 that leave whole, which misses. Another 5 of its slowest cases hadn't ended. No rate was checked for a precursor of Mo, Ru or Hf, on a native oxide, or for any precursor on a layer. The SiO₂ slab isn't in its lowest form. The values here count from the slab as it was prepared, unless they say otherwise.", "definitions": "Energies are electronic ones, in eV, with no zero-point term. A binding energy, a top and a reaction energy count from the surface and the molecule apart, and are negative where they lie lower. A reaction's top is its highest saddle, or what stands in for one, and its products may lie higher still. Its barrier is that top above the whole molecule's bound state, as it's given. No barrier was searched between that state and the gas or a path's start, so the desorption barrier is taken as the binding's size. A reaction's values are those of the site where its path was followed, and its product may lie lower at another. A table of the fastest reaction's rates takes each method's own fastest at each temperature. But on a layer each reaction's way in from the gas was followed too, and gives the top where it's the harder step. A layer's loss counts from the intact layer, with any co-reactant apart. It's that of one of the better-held molecules, so a weaker one may go sooner, and the last ones later. A method that has no value for it is given r²SCAN+rVV10's in the fates. Those and the uptakes are a freshly dosed layer's, before any co-reactant. A star marks what is bound to the surface, and ·H a molecule or ligand that has taken up a hydrogen.", "rates": {"about": "Rates are by transition-state theory, from each named method's energies on r²SCAN+rVV10's structures, with a value for each temperature. The spread is the range of the methods' logarithms. rev-vdW-DF2 and optB88-vdW are close kin, so their agreement shows little. Gases are ideal, with their translation, rigid rotation, symmetry number and spin. Calculated vibrations are r²SCAN+rVV10's harmonic ones, of the whole molecule and of the surface's light atoms that it engages. A small imaginary one counts as real, and any under 50 cm⁻¹ is raised to that. Estimated vibrations come from a rule of ours, which turns a gas's rigid motions into soft vibrations and is fitted to calculated ones, so their prefactors are only typical ones. On 919 calculated states, most of them outside that fit, it misses the free energy's thermal part by 12% on average (about 13-fold in a rate at 280 °C), and by far more with bulky ligands, so it's shifted to match a like calculated state where there is one. For a bulky precursor that is bonded or reacting on an insulator's layer, that shift instead comes from fits of ours to how tightly its structure is held, made on about 4,000 calculated states. With each face left out in turn, they miss those states' thermal part by 5% on average (about threefold in a rate at 250 °C). They're less sure in the most crowded states, and at a top that is no saddle. On a conductor's layer the same fits are used, and are less sure, since they were made on insulators. They're corrected there by half of their mean miss on the clean face, for that precursor or else for others. Every site is taken to cover 0.2 nm², to match the calculated one, to ignore its neighbours and to trap each molecule that strikes it while it's empty. Desorption follows from that by detailed balance. “At once” marks a constant over kT/h, about 10¹³ s⁻¹, where this theory fails and no spread is given. A reaction's rate is how fast an unreacted site is converted for good, if that were its only reaction. A product can fall back until its by-product leaves, or until a further step uses it up, which is assumed to take a second. Only the time that a site spends unreacted is counted, so a rate can exceed that step's. A layer's group that leaves as a molecule counts as lost only once it's in the gas. An H atom that splits off an arriving molecule on a metal is assumed not to return. The rate includes the wait for a molecule, so it can't exceed the collisions, and methods that all reach that limit may still differ on the barrier. Tunnelling, other conformers and a weakly bound molecule's free gliding are left out, so the spread isn't the whole error. These are single steps on an ideal face, and not rates of growth.", "celsius": [150, 250, 350], "pressures_Pa": {"precursor": 10, "inhibitor": 100, "co-reactant": 100}}, "surfaces": {"Mo(110)": {"is": "bare Mo(110)", "work_function_eV": {"r²SCAN+rVV10": 4.74}}, "SiO₂": {"is": "amorphous SiO₂ with 4.1 OH per nm²", "note": "This is one patch of 1.5 nm² of one glass, whose sites differ from each other and from other patches'. It has strained small rings, and hollows about 5 Å deep.", "slab's_band_edges_from_the_vacuum_eV": {"r²SCAN+rVV10": {"highest_filled": -8.15, "lowest_empty": -1.93}, "HSE06-D3(BJ)": {"highest_filled": -9.09, "lowest_empty": -1.75}}}}, "precursor_on_the_clean_surfaces": {"Mo(110)": {"cell": "1.12 nm², 64 atoms before the gas, 3×3 k-points and 540 eV", "doubts": ["Some of these results are doubtful; see the notes after them."], "whole_molecule": {"held_by": "9 bonds between its C and the face's Mo, 4 bonds between its Mo and the face's Mo and 5 bonds between its O and the face's Mo", "shortest_distances_Å": {"its C to the face's Mo": 2.02, "its Mo to the face's Mo": 2.69, "its O to the face's Mo": 2.12}, "its_most_stretched_bond": "Mo–C, by 22%", "bader_charge_of_the_bound_molecule_e": -3.18, "binding_energy_eV": {"r²SCAN+rVV10": -5.35, "rev-vdW-DF2": -4.77, "optB88-vdW": -4.51, "spread": "0.84 eV (16%)"}, "vibrations": "calculated", "desorption": {"log10_prefactor_per_second_at_250_C": 20.0, "log10_rate_constant_per_second": {"r²SCAN+rVV10": [-44.3, -32.0, -23.7], "rev-vdW-DF2": [-37.4, -26.4, -19.0], "optB88-vdW": [-34.3, -23.9, -16.9], "spread": [10.0, 8.1, 6.8]}}}, "fastest_reaction_by_r²SCAN+rVV10_at_250_C": {"equation": "Mo(CO)₆ → Mo(CO)₅* + CO*", "doubts": ["Some of these results are doubtful; see the notes after them."], "sort": "scission of its Mo–CO bond", "lengths_at_its_top_Å": {"Mo–C, parting": 2.7}, "bader_charge_of_the_gas's_atoms_at_its_end_e": -3.06, "reaction_energy_eV": {"r²SCAN+rVV10": -5.92, "rev-vdW-DF2": -5.3, "optB88-vdW": -5.03, "spread": "0.89 eV (15%)"}, "vibrations": "calculated", "log10_prefactor_per_second_at_250_C": 12.5, "notes_on_the_results": {"doubts": ["One of its bonds parts where no saddle was located, so its saddle is that of another stage.", "Its reaction energy is that of a lower form of the product, to which no way was calculated."]}}, "notes_on_the_results": {"doubts": ["The bound molecule has a bond far longer than in the gas (Mo–C, by 22%), so it's only loosely called whole."]}}, "SiO₂": {"whole_molecule": {"held_by": "2 hydrogen bonds between its O and the face's H", "shortest_distances_Å": {"its O to the face's H": 1.9}, "bader_charge_of_the_bound_molecule_e": 0.0, "binding_energy_eV": {"r²SCAN+rVV10": -0.76, "rev-vdW-DF2": -0.64, "optB88-vdW": -0.95, "HSE06-D3(BJ)": -0.89, "ωB97M-V": -0.78, "spread": "0.31 eV (41%)"}, "vibrations": "calculated", "desorption": {"log10_prefactor_per_second_at_250_C": 17.6, "log10_rate_constant_per_second": {"r²SCAN+rVV10": [11.4, 12.3], "rev-vdW-DF2": [11.3, 12.5, "at once"], "optB88-vdW": [7.5, 9.5, 10.8], "HSE06-D3(BJ)": [10.1, 11.3], "ωB97M-V": [9.6, 11.1, 12.2]}}}, "fastest_reaction_by_r²SCAN+rVV10_at_250_C": {"equation": "Mo(CO)₆ → Mo(CO)₅* + CO", "sort": "loss of its CO to the gas", "lengths_at_its_top_Å": {"Mo–C, parting": 3.02, "Mo–O, forming": 2.88}, "reaction_energy_with_the_by_product_in_the_gas_eV": {"r²SCAN+rVV10": 0.25, "rev-vdW-DF2": 0.41, "optB88-vdW": 0.06, "HSE06-D3(BJ)": 0.16, "ωB97M-V": 0.05, "spread": "0.36 eV (144%)"}, "desorption_barrier_of_the_by_product_eV": {"r²SCAN+rVV10": 0.11, "rev-vdW-DF2": 0.09, "optB88-vdW": 0.14, "HSE06-D3(BJ)": 0.12, "ωB97M-V": 0.11, "spread": "0.05 eV (45%)"}, "vibrations": "calculated", "log10_prefactor_per_second_at_250_C": 13.3}}}, "inhibitor_on_the_clean_surfaces": {"Mo(110)": {"cell": "1.12 nm², 64 atoms before the gas, 3×3 k-points and 510 eV", "whole_molecule": {"held_by": "9 bonds between its C and the face's Mo and 4 bonds between its N and the face's Mo", "shortest_distances_Å": {"its C to the face's Mo": 2.19, "its N to the face's Mo": 2.18}, "its_most_stretched_bond": "N–N, by 11%", "bader_charge_of_the_bound_molecule_e": -1.73, "binding_energy_eV": {"r²SCAN+rVV10": -4.09, "rev-vdW-DF2": -3.72, "optB88-vdW": -3.49, "spread": "0.60 eV (15%)"}, "vibrations": "calculated", "desorption": {"log10_prefactor_per_second_at_250_C": 19.5, "log10_rate_constant_per_second": {"r²SCAN+rVV10": [-29.9, -20.4, -14.0], "rev-vdW-DF2": [-25.4, -16.8, -11.0], "optB88-vdW": [-22.7, -14.6, -9.2], "spread": [7.2, 5.8, 4.8]}}}, "fastest_reaction_by_r²SCAN+rVV10_at_250_C": {"equation": "benzotriazole → C₆H₅N₃*, with its ring open", "sort": "scission of its N–N bond", "lengths_at_its_top_Å": {"N–N, parting": 1.85}, "bader_charge_of_the_gas's_atoms_at_its_end_e": -2.26, "vibrations": "calculated", "log10_prefactor_per_second_at_250_C": 13.3}, "other_reactions": [{"equation": "benzotriazole → C₆H₄N₃* + H*, by C–H scission"}, {"equation": "benzotriazole → C₆H₄N₃* + H*, by N–H scission", "doubts": ["Some of these results are doubtful; see the notes after them."], "notes_on_the_results": {"doubts": ["Its reaction energy is that of a lower form of the product, to which no way was calculated."]}}]}, "SiO₂": {"whole_molecule": {"held_by": "2 hydrogen bonds between its N and the face's H", "shortest_distances_Å": {"its N to the face's H": 1.7}, "bader_charge_of_the_bound_molecule_e": 0.1, "binding_energy_eV": {"r²SCAN+rVV10": -1.44, "rev-vdW-DF2": -1.39, "optB88-vdW": -1.66, "HSE06-D3(BJ)": -1.55, "ωB97M-V": -1.43, "spread": "0.27 eV (19%)"}, "vibrations": "calculated", "desorption": {"log10_prefactor_per_second_at_250_C": 18.7, "log10_rate_constant_per_second": {"r²SCAN+rVV10": [2.7, 5.8, 7.9], "rev-vdW-DF2": [3.4, 6.4], "optB88-vdW": [0.2, 3.7, 6.1], "HSE06-D3(BJ)": [1.4, 4.8, 7.0], "ωB97M-V": [2.9, 5.9, 8.0]}}}, "fastest_reaction_by_r²SCAN+rVV10_at_250_C": {"equation": "OH* + benzotriazole → C₆H₄N₃* + H₂O", "sort": "condensation of its N–H with the face's O–H group", "lengths_at_its_top_Å": {"N–H, parting": 1.22, "Si–O, parting": 1.82, "H–O, forming": 1.28, "Si–N, forming": 1.91}, "reaction_energy_with_the_by_product_in_the_gas_eV": {"r²SCAN+rVV10": 0.19, "rev-vdW-DF2": 0.13, "optB88-vdW": -0.02, "HSE06-D3(BJ)": 0.1, "ωB97M-V": 0.19, "spread": "0.21 eV (111%)"}, "desorption_barrier_of_the_by_product_eV": {"r²SCAN+rVV10": 0.6, "rev-vdW-DF2": 0.55, "optB88-vdW": 0.6, "HSE06-D3(BJ)": 0.57, "ωB97M-V": 0.56, "spread": "0.05 eV (8%)"}, "vibrations": "calculated", "log10_prefactor_per_second_at_250_C": 12.7}, "other_reactions": [{"equation": "benzotriazole → C₆H₄N₃* + H*, by N–H scission, opening one of the face's Si–O bonds", "notes_on_the_results": {"doubts": ["At 250 °C its product mostly falls back."]}}]}}, "inhibitor_layers": {"Mo(110)": {"form": "a layer of C₆H₅N₃ from benzotriazole, held by N–Mo and C–Mo bonds (benzotriazole → C₆H₅N₃*)", "molecules_in_the_cell": 3, "molecules_per_nm2": 2.0, "bonds_to_the_face": {"C–Mo": {"for_each_molecule": 8.0, "mean_Å": 2.45}, "N–Mo": {"for_each_molecule": 6.3, "mean_Å": 2.16}}, "share_of_the_face_hidden_from_above": 0.85, "widest_opening_from_above_Å": 1.9, "widest_opening_with_one_missing_Å": 7.2, "energy_of_adding_the_first_eV": {"r²SCAN+rVV10": -6.18, "rev-vdW-DF2": -5.77, "optB88-vdW": -5.56, "spread": "0.62 eV (10%)"}}, "SiO₂": {"form": "a layer of C₆H₄N₃ from benzotriazole, held by N–Si bonds, in place of some of the face's OH (benzotriazole + OH* → C₆H₄N₃* + H₂O)", "molecules_in_the_cell": 3, "molecules_per_nm2": 2.1, "height_Å": 3.6, "bonds_to_the_face": {"N–Si": {"for_each_molecule": 1.0, "mean_Å": 1.79}}, "hydrogen_bonds": {"the face's O–H to its N": {"for_each_molecule": 1.0, "mean_Å": 1.79}}, "share_of_the_face_hidden_from_above": 0.64, "widest_opening_from_above_Å": 4.7, "widest_opening_with_one_missing_Å": 5.4, "face's_protons_left_in_the_cell": {"O–H": 3}, "energy_of_adding_the_first_eV": {"r²SCAN+rVV10": 0.12, "rev-vdW-DF2": 0.11, "optB88-vdW": -0.05, "HSE06-D3(BJ)": 0.04, "ωB97M-V": 0.16, "spread": "0.21 eV (175%)"}, "loss_by_heat": {"equation": "C₆H₄N₃* + H* → benzotriazole", "doubts": ["Some of these results are doubtful; see the notes after them."], "note": "In r²SCAN+rVV10 its top is crossed far faster than this, and the rate is set by the escape of what leaves.", "reaction_energy_with_the_by_product_adsorbed_eV": {"r²SCAN+rVV10": 1.84, "rev-vdW-DF2": 1.77, "optB88-vdW": 1.77, "HSE06-D3(BJ)": 1.94, "ωB97M-V": 1.64, "spread": "0.30 eV (16%)"}, "reaction_energy_with_the_by_product_in_the_gas_eV": {"r²SCAN+rVV10": 2.76, "rev-vdW-DF2": 2.63, "optB88-vdW": 2.88, "HSE06-D3(BJ)": 2.94, "ωB97M-V": 2.63, "spread": "0.31 eV (11%)"}, "vibrations": "calculated", "log10_rate_per_molecule_per_second": {"r²SCAN+rVV10": [-13.6, -7.5, -3.4], "rev-vdW-DF2": [-12.1, -6.3, -2.4], "optB88-vdW": [-15.0, -8.6, -4.4], "HSE06-D3(BJ)": [-15.7, -9.3, -4.9], "ωB97M-V": [-12.1, -6.3, -2.4], "spread": [3.6, 3.0, 2.5]}, "notes_on_the_results": {"doubts": ["One of its bonds parts where no saddle was located, so its saddle is that of another stage.", "The layer is crowded, in that its weakest molecule gains 0.4 eV less than a lone one in r²SCAN+rVV10. Any one molecule's loss can relieve that, so a fast loss may only thin the layer."]}}, "loss_by_H₂": {"equation": "C₆H₄N₃* + H₂ → benzotriazole + H*", "doubts": ["Some of these results are doubtful; see the notes after them."], "reaction_energy_with_the_by_product_in_the_gas_eV": {"r²SCAN+rVV10": 1.02, "rev-vdW-DF2": 0.92, "optB88-vdW": 1.16, "HSE06-D3(BJ)": 0.94, "ωB97M-V": 0.97, "spread": "0.24 eV (24%)"}, "vibrations": "calculated", "log10_rate_per_molecule_per_second": {"r²SCAN+rVV10": [-15.0, -9.1], "rev-vdW-DF2": [-15.2, -11.7, -9.3], "optB88-vdW": [-16.1, -12.4, -9.8], "HSE06-D3(BJ)": [-14.9, -11.4, -9.0], "ωB97M-V": [-16.9, -13.1, -10.4]}, "notes_on_the_results": {"doubts": ["The layer is crowded, in that its weakest molecule gains 0.4 eV less than a lone one in r²SCAN+rVV10. Any one molecule's loss can relieve that, so a fast loss may only thin the layer."]}}, "notes_on_the_results": {"doubts": ["At 200 °C, with the inhibitor at 100 Pa and what it gives off at 0.1 Pa, this layer's free energy is about 0.7 eV a cell above that of the clean face, by r²SCAN+rVV10 and a lone molecule's thermal terms. So it would fill only with more of the inhibitor, or less of that gas."]}}}, "precursor_on_a_full_layer": {"SiO₂": {"note": "These take the layer as given, though r²SCAN+rVV10 doesn't show it to stay at 150 °C.", "whole_molecule": {"held_by": "no bond or hydrogen bond, going by distances", "shortest_distances_Å": {"its O to an inhibitor's H": 2.48}, "height_of_its_Mo_above_the_undisturbed_layer's_highest_heavy_atom_Å": -0.2, "bader_charge_of_the_bound_molecule_e": -0.03, "binding_energy_eV": {"r²SCAN+rVV10": -0.69, "rev-vdW-DF2": -0.58, "optB88-vdW": -0.93, "HSE06-D3(BJ)": -0.78, "ωB97M-V": -0.78, "spread": "0.35 eV (51%)"}, "vibrations": "estimated", "desorption": {"log10_prefactor_per_second_at_250_C": 16.4, "log10_rate_constant_per_second": {"r²SCAN+rVV10": [9.5, 10.9, 11.7], "rev-vdW-DF2": [10.8, 11.9, 12.6], "optB88-vdW": [6.6, 8.5, 9.8], "HSE06-D3(BJ)": [8.5, 10.0, 11.1], "ωB97M-V": [8.5, 10.0, 11.0], "spread": [3.4]}}}, "fastest_reaction_by_r²SCAN+rVV10_at_250_C": {"equation": "Mo(CO)₆ → Mo(CO)₅* + CO", "sort": "loss of its CO to the gas", "lengths_at_its_top_Å": {"Mo–C, parting": 2.88, "Mo–O, forming": 2.74}, "reaction_energy_with_the_by_product_in_the_gas_eV": {"r²SCAN+rVV10": 0.5, "rev-vdW-DF2": 0.68, "optB88-vdW": 0.37, "HSE06-D3(BJ)": 0.49, "ωB97M-V": 0.31, "spread": "0.37 eV (74%)"}, "desorption_barrier_of_the_by_product_eV": {"r²SCAN+rVV10": 0.23, "rev-vdW-DF2": 0.2, "optB88-vdW": 0.29, "HSE06-D3(BJ)": 0.24, "ωB97M-V": 0.23, "spread": "0.09 eV (39%)"}, "vibrations": "calculated and estimated", "log10_prefactor_per_second_at_250_C": 12.2}, "other_reactions": [{"equation": "[C₆H₄N₃]* + Mo(CO)₆ → [C₆H₄N₃]Mo(CO)₅* + CO, where the inhibitor's group is in square brackets", "doubts": ["Some of these results are doubtful; see the notes after them."], "r²SCAN+rVV10": {"reaction_energy_with_the_by_product_in_the_gas_eV": 0.1}, "notes_on_the_results": {"doubts": ["Its saddle wasn't followed down to the reactants and the products."]}}]}}, "precursor_on_a_layer_with_one_molecule_missing": {"Mo(110)": {"cell": "1.54 nm², with 116 atoms in the slab and its layer, 2×2 k-points and a cutoff of 540 eV", "doubts": ["Some of these results are doubtful; see the notes after them."], "not_searched": ["No further reaction was searched, since in the learned potential the precursor reacts freely with the face itself.", "The products of scission of its Mo–CO bond didn't keep their bonds as DFT relaxed them."], "whole_molecule": {"held_by": "bonding of its C to the face's Mo, bonding of its O to the face's Mo, bonding of its Mo to the face's Mo and hydrogen bonding of its O to an inhibitor's H", "shortest_distances_Å": {"its C to the face's Mo": 2.12}, "height_of_its_Mo_above_the_undisturbed_layer's_highest_heavy_atom_Å": 0.1, "bader_charge_of_the_bound_molecule_e": -3.34, "binding_energy_eV": {"r²SCAN+rVV10": -5.37, "rev-vdW-DF2": -4.81, "optB88-vdW": -4.56, "spread": "0.81 eV (15%)"}, "vibrations": "estimated", "desorption": {"log10_prefactor_per_second_at_250_C": 19.7, "log10_rate_constant_per_second": {"r²SCAN+rVV10": [-43.8, -31.6, -23.4], "rev-vdW-DF2": [-37.0, -26.2, -18.8], "optB88-vdW": [-34.0, -23.8, -16.8], "spread": [9.8, 7.8, 6.6]}}}, "fastest_reaction_by_r²SCAN+rVV10_at_250_C": {"equation": "Mo(CO)₆ → its products* (Mo–C parted)", "doubts": ["Some of these results are doubtful; see the notes after them."], "sort": "the reaction of a pose as DFT relaxed it", "reaction_energy_eV": {"r²SCAN+rVV10": -4.53, "rev-vdW-DF2": -3.94, "optB88-vdW": -3.76, "spread": "0.77 eV (17%)"}, "vibrations": "estimated", "notes_on_the_results": {"doubts": ["No barrier was found on the path to its product. By r²SCAN+rVV10 at 250 °C its product mostly falls back, so its rate rests on the assumed further step, and would be higher if that is quicker.", "That nothing hinders its way from the gas is the learned potential's finding alone."]}}, "notes_on_the_results": {"doubts": ["It counts as whole here, but has taken so much charge from the surface that it has all but reacted."]}}, "SiO₂": {"note": "These take the layer as given, though r²SCAN+rVV10 doesn't show it to stay at 150 °C.", "doubts": ["Some of these results are doubtful; see the notes after them."], "whole_molecule": {"held_by": "no bond or hydrogen bond, going by distances", "shortest_distances_Å": {"its O to the face's O": 2.84}, "height_of_its_Mo_above_the_undisturbed_layer's_highest_heavy_atom_Å": 0.6, "bader_charge_of_the_bound_molecule_e": -0.02, "binding_energy_eV": {"r²SCAN+rVV10": -0.58, "rev-vdW-DF2": -0.5, "optB88-vdW": -0.77, "HSE06-D3(BJ)": -0.66, "ωB97M-V": -0.63, "spread": "0.27 eV (47%)"}, "vibrations": "estimated", "desorption": {"log10_prefactor_per_second_at_250_C": 16.4, "log10_rate_constant_per_second": {"r²SCAN+rVV10": [10.8, 11.9, 12.6], "rev-vdW-DF2": [11.8, 12.7, "at once"], "optB88-vdW": [8.6, 10.1, 11.1], "HSE06-D3(BJ)": [9.8, 11.1, 12.0], "ωB97M-V": [11.4, 12.2]}}}, "fastest_reaction_by_r²SCAN+rVV10_at_250_C": {"equation": "Mo(CO)₆ → Mo(CO)₅* + CO", "sort": "loss of its CO to the gas", "lengths_at_its_top_Å": {"Mo–C, parting": 2.84, "Mo–O, forming": 2.72}, "reaction_energy_with_the_by_product_in_the_gas_eV": {"r²SCAN+rVV10": 0.39, "rev-vdW-DF2": 0.52, "optB88-vdW": 0.26, "HSE06-D3(BJ)": 0.37, "ωB97M-V": 0.24, "spread": "0.28 eV (72%)"}, "desorption_barrier_of_the_by_product_eV": {"r²SCAN+rVV10": 0.27, "rev-vdW-DF2": 0.25, "optB88-vdW": 0.37, "HSE06-D3(BJ)": 0.29, "ωB97M-V": 0.3, "spread": "0.12 eV (44%)"}, "vibrations": "calculated and estimated", "log10_prefactor_per_second_at_250_C": 12.9, "notes_on_the_results": {"doubts": ["The search met a form of the layer that lies 0.20 eV below the one that it was given, and its energies count from that."]}}, "notes_on_the_results": {"doubts": ["The search met a form of the layer that lies 0.20 eV below the one that it was given, and its energies count from that.", "D3's coefficients for Mo switch near these structures, by a step of about 0.08 eV for each such atom, so HSE06-D3(BJ)'s values are less sure."]}}}, "run_times": {"about": "Measured hours of all the calculations that this pair draws on, most of which other records share. A card is a GPU.", "programs": ["dft", "dft", "PET-MAD-S 1.6.0", "simple-dftd3 1.7"], "r²SCAN+rVV10": {"core_hours": 738.6}, "rev-vdW-DF2": {"core_hours": 91.66}, "optB88-vdW": {"core_hours": 85.42}, "HSE06-D3(BJ)": {"core_hours": 0.54, "card_hours": 0.21}, "ωB97M-V": {"core_hours": 1.74, "card_hours": 0.5}, "searches, and other runs": {"core_hours": 418.5, "card_hours": 0.28}}}